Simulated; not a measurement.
{"formula": "Mg4PdAg2", "space_group": "R-3m", "property": "optical response and colour of a metal", "method": {"name": "r²SCAN", "program": "dft", "known_error": "In our tests on 21 metals, its reflectance near 633 nm missed the measured one by 4 percentage points in the median, but by 19 to 28 in copper, TiN and AuAl₂, and in an earlier test by 38 in VN."}, "notes": ["The spectrum is that of independent particles, without local fields or spin–orbit coupling. The free electrons' damping isn't calculated, but taken as 0.1 eV. The transitions between bands are smeared by 0.1 eV, and their lifetimes, which would smooth peaks and dips, are left out.", "A reflectance is a flat surface's at normal incidence, and the colour is that of its mirror reflection in daylight. They and ε are means over polarisations. The film is free-standing and has that mean ε, and the sunlight is AM1.5G. The sphere is far smaller than the wavelength, and a value for a range is a mean over photon energy.", "r²SCAN puts the filled d bands of Ag too high, so any transitions from them begin too low, in a true metal by some tenths of an eV.", "The lowest plasmon is taken as the first energy at which ε₁ rises through zero with an ε₂ under 2, or under 5 if that zero is sharp. The strongest peak of energy loss can lie far higher. Over 8 eV ε₁ often grazes zero, so the plasmon can be many eV wide, and another zero could have counted. Its energy hasn't been tested against measurement."], "values": {"unscreened_plasma_energy_of_free_electrons_eV": 6.11, "least_unscreened_plasma_energy_over_polarisations_eV": 5.29, "polarisation_of_plasmon_and_onset": "across c", "lowest_plasmon_eV": 8.92, "interband_onset_eV": null, "reflectance_percent": {"450 nm": 62, "550 nm": 75, "633 nm": 83, "650 nm": 83}, "permittivity_at_633_nm": {"ε1": -17, "ε2": 8.3}, "interband_ε2": {"0.5 eV": 58, "0.75 eV": 42, "1 eV": 51, "1.25 eV": 35, "1.5 eV": 19, "2 eV": 7.2, "3 eV": 6.5, "5 eV": 2.7}, "plasmonic_quality_−ε1/ε2_at_633_nm": 2.1, "colour_CIELAB": {"L*": 90, "a*": 3, "b*": 11, "C*": 12}, "sunlight_absorbed_by_an_opaque_piece_percent": 23, "daylight_through_a_10_nm_film_percent": 41, "width_of_hyperbolic_range_eV": 0.0, "absorption_of_a_small_sphere_in_water_um2_per_um3": {"400 to 700 nm": 25, "700 to 1350 nm": 2.4}, "mean_interband_ε2_from_800_to_2500_nm": 40}, "structure": {"cell": {"a": 4.566, "c": 22.235}, "sites": [["Mg", "6c", 0, 0, 0.1264], ["Mg", "6c", 0, 0, 0.3765], ["Pd", "3a", 0, 0, 0], ["Ag", "6c", 0, 0, 0.2534]], "relaxed_in": "r²SCAN", "starting_structure": "a calculated one from the Alexandria database"}, "ground_state": {"method": "r²SCAN", "program": "dft", "energy_above_hull_meV_per_atom": 51, "magnetic_order": "none"}, "notes_on_the_results": {"notes": ["The free electrons' plasma energy is 6.11 eV (6.5 across c and 5.3 along c). The plasmon is given for light polarised across c, where the crystal conducts best. With the transitions between bands, the lowest plasmon lies at 8.92 eV, where that polarisation's ε₁ rises through zero and ε₂, with the free electrons' part, is 1.3.", "For light polarised across c, the ε₂ of the transitions between bands is already over 1 at 0.3 eV, the lowest energy that is looked at, so no onset is given. A clear window, in which it stays under 1 just above the plasmon, is looked for only where the plasmon lies under 5 eV.", "At 633 nm, depending on the polarisation, it reflects 83% across c and 81% along c, a contrast of 2 points.", "The absorption of a small sphere of it in water has no strong, clear peak between 0.5 and 5 eV, but rises to 173 μm² per μm³ by 5 eV. The sphere's plasmon needs ε₁ near −3.5 and a small ε₂."]}, "run_times": {"this_property": ["r²SCAN single point with independent-particle optics (7 atoms, 500 k-points, 95 bands, k·p interpolation between the k-points): 63 s on 4 vCPUs (AMD EPYC)."]}}